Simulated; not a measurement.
{"formula": "C22H18N4O6", "space_group": "P-1", "property": "relaxed structure and formation energy", "method": {"name": "r²SCAN+rVV10", "program": "dft", "known_error": "On molecular and organic crystals with hydrogen in our tests, none with a Hubbard U, it put 14 formation energies 0.1 eV per atom below their measured enthalpies, and made volumes 5% too small, on average. Its competing phases and elements may have used any of our builds. Put on one zero, their energies agreed within 0.13 meV per atom in nine of ten, but about one magnetic run in fifty ended in another state."}, "notes": ["The hull is built from a list of measured and predicted phases of these elements, in the same method. Most of those were relaxed by a learned potential and then loosely by DFT, which in a few left the potential's cell as it was.", "The formation energy leaves out zero-point energy, which matters with so much hydrogen, and in our tests those of compounds rich in N–H bonds lay 0.06 to 0.19 eV per atom below their measured enthalpies.", "The cohesive energy is relative to free atoms, and not to free molecules.", "An organic compound can lie far above the hull and still keep, since its bonds change only over high barriers.", "The groups are judged by their atoms' distances, and leave out bonds to metals.", "A label such as C1 counts that element's sites, in the structure's order.", "The formation energy is relative to graphite, H₂ molecules, O₂ molecules and N₂ molecules.", "Our list of phases has no other structure of this formula, so none was compared.", "In a crystal of molecules, the gap in r²SCAN+rVV10 was typically 35 to 45% narrower than by G₀W₀ in our tests."], "structure": {"cell": {"a": 4.824, "b": 9.736, "c": 10.139, "alpha": 99.48, "beta": 102.98, "gamma": 89.82}, "sites": [["C", "2i", 0.0192, 0.4125, 0.265], ["C", "2i", 0.0454, 0.8628, 0.7057], ["C", "2i", 0.0618, 0.0052, 0.6952], ["C", "2i", 0.0782, 0.8982, 0.2315], ["C", "2i", 0.1196, 0.1761, 0.2056], ["C", "2i", 0.1467, 0.6191, 0.6479], ["C", "2i", 0.1833, 0.7563, 0.632], ["C", "2i", 0.2449, 0.9389, 0.1464], ["C", "2i", 0.2646, 0.0763, 0.1325], ["C", "2i", 0.362, 0.7924, 0.5444], ["C", "2i", 0.4787, 0.4301, 0.948], ["H", "2i", 0.0556, 0.5174, 0.2493], ["H", "2i", 0.0598, 0.7892, 0.2389], ["H", "2i", 0.1869, 0.0403, 0.6302], ["H", "2i", 0.2536, 0.5365, 0.5959], ["H", "2i", 0.2576, 0.339, 0.1237], ["H", "2i", 0.3593, 0.8604, 0.0928], ["H", "2i", 0.3879, 0.1107, 0.0662], ["H", "2i", 0.4445, 0.3231, 0.7112], ["H", "2i", 0.4465, 0.8986, 0.5577], ["O", "2i", 0.3831, 0.3259, 0.983], ["O", "2i", 0.4088, 0.2525, 0.6214], ["O", "2i", 0.4554, 0.5653, 0.1645], ["N", "2i", 0.1426, 0.3134, 0.1942], ["N", "2i", 0.4168, 0.6985, 0.4495]], "relaxed_in": "r²SCAN+rVV10", "before_relaxation": {"source": "a measured one from the Crystallography Open Database", "space_group": "P-1", "cell": {"a": 4.984, "b": 9.842, "c": 10.303, "alpha": 100.06, "beta": 100.52, "gamma": 91.37}, "sites": [["C", "2i", 0.0211, 0.4108, 0.2616], ["C", "2i", 0.045, 0.8608, 0.7089], ["C", "2i", 0.0623, 0.0028, 0.6987], ["C", "2i", 0.0762, 0.9037, 0.2299], ["C", "2i", 0.1206, 0.1778, 0.2039], ["C", "2i", 0.1439, 0.6204, 0.6524], ["C", "2i", 0.1812, 0.7556, 0.6358], ["C", "2i", 0.242, 0.9441, 0.1453], ["C", "2i", 0.2628, 0.0794, 0.1314], ["C", "2i", 0.3591, 0.7911, 0.5466], ["C", "2i", 0.4779, 0.4314, 0.9486], ["H", "2i", 0.0462, 0.5023, 0.2522], ["H", "2i", 0.0609, 0.8111, 0.2372], ["H", "2i", 0.1694, 0.0319, 0.6425], ["H", "2i", 0.2301, 0.5504, 0.6055], ["H", "2i", 0.242, 0.3374, 0.1381], ["H", "2i", 0.3379, 0.8787, 0.0985], ["H", "2i", 0.3705, 0.1061, 0.0743], ["H", "2i", 0.4301, 0.3012, 0.6932], ["H", "2i", 0.4381, 0.8802, 0.5599], ["O", "2i", 0.3865, 0.3281, 0.9843], ["O", "2i", 0.4178, 0.2503, 0.62], ["O", "2i", 0.4618, 0.5656, 0.1629], ["N", "2i", 0.1441, 0.3142, 0.1922], ["N", "2i", 0.4048, 0.6997, 0.4511]]}}, "values": {"formation_energy_eV_per_atom": -0.194, "energy_above_hull_meV_per_atom": 272, "cohesive_energy_eV_per_atom": 5.15, "band_gap_eV": 2.12, "gap_is_direct": false, "least_direct_gap_eV": 2.26, "density_g_per_cm3": 1.58, "volume_Å3_per_atom": 9.15, "magnetic_order": "none", "covalent_groups_of_non_metals_per_formula_unit": {"C10H9N2O": 2, "C2O4": 1}, "dimensions_of_bonding": 0, "is_polar": false, "nearest_neighbours_Å": {"H–O": 1.03, "H–N": 1.06, "C–H": 1.08, "C–O": 1.25, "C–N": 1.29, "C–C": 1.37}, "neighbours": {"C1 and C10": "1 H at 1.08 to 1.09 Å, 1 N at 1.29 to 1.33 Å and 1 C at 1.39 to 1.45 Å (N–C–C 120 to 121°)", "C2 and C7": "3 C at 1.39 to 1.45 Å", "C3, C4, C6, C8 and C9": "1 H at 1.08 to 1.09 Å and 2 C at 1.37 to 1.41 Å (C–C–C 119 to 121°)", "C5": "1 N at 1.37 Å and 2 C at 1.41 and 1.42 Å", "C11": "2 O at 1.25 and 1.26 Å (126° apart) and 1 C at 1.56 Å", "H1, H2, H3, H4, H6, H7 and H9": "1 C at 1.08 to 1.09 Å", "H5": "1 N at 1.06 Å, facing 1 O at 1.66 Å (N–H···O 160°)", "H8": "1 O at 1.03 Å, facing 1 O at 1.51 Å (O–H···O 170°)", "O1 and O3": "1 C at 1.25 to 1.26 Å", "O2": "1 H at 1.03 Å and 1 N at 1.36 Å", "N1": "1 H at 1.06 Å and 2 C at 1.33 and 1.37 Å (C–N–C 122°)", "N2": "1 C at 1.29 Å and 1 O at 1.36 Å (C–N–O 113°)"}, "lowest_mixture_of_other_formulas": [{"formula": "C", "share_of_atoms": 0.41}, {"formula": "(NH4)2CO3·H2O", "space_group": "Pnma", "share_of_atoms": 0.34, "formation_energy_eV_per_atom": -0.855, "structure_is_from": "OQMD"}, {"formula": "NH3·H2O", "space_group": "Pbca", "share_of_atoms": 0.14, "formation_energy_eV_per_atom": -0.675}, {"formula": "NH4CH2O2N", "space_group": "Ibam", "share_of_atoms": 0.11, "formation_energy_eV_per_atom": -0.731, "structure_is_from": "the Materials Project"}], "energy_above_that_mixture_meV_per_atom": 272}, "measured": ["Measured at an unlisted temperature: a = 4.984 Å, b = 9.842 Å, c = 10.303 Å, α = 100.06°, β = 100.52° and γ = 91.37° (Tarai and Baruah, CrystEngComm, 2016; COD 7223346). The relaxed volume is 6.3% smaller. In the measured cell, the relaxed fractional coordinates put every atom but H within 0.07 Å of its measured place, and every H within 0.26 Å. A measured place of H is often rough, above all where it was found with X-rays, which hardly see H and put it too near the atom that it is bonded to."], "notes_on_the_results": {"notes": ["DFT reaches this structure both by itself and after a learned potential has taken the relaxation's first steps. No distortion of lower symmetry was looked for, except any that an order of spins or orbitals brings, so the crystal may be unstable against one.", "Its volume ends 6% smaller than in the measured structure from which it began. The calculation leaves out thermal and zero-point expansion.", "The strongest bonds, judged by their lengths, form separate C₁₀H₉ON₂ and C₂O₄ groups, and the shortest contact between those is H–O at 1.51 Å. Between atoms other than H it is O–O at 2.53 Å.", "No moments survive from a start with parallel spins.", "The band gap is indirect, from the zone-boundary point k = (0.5, 0, 0) to the zone-boundary point k = (0, 0, 0.5). The least direct gap lies at the zone-boundary point k = (0, 0, 0.5). Here k is in the reciprocal axes of the conventional cell."]}, "run_times": {"relaxation_and_ground_state": ["The learned potential PET-MAD, first guess at the structure, which DFT may not use (50 atoms): 29 s on 4 vCPUs (Intel Xeon).", "r²SCAN+rVV10 single point, 2 runs (50 atoms, 20 k-points, spin-polarised): 10 to 13 s each on 16 vCPUs (AMD EPYC).", "r²SCAN+rVV10 relaxation, 4 runs (50 atoms): from 11 s (24 k-points, 2 steps) to 30 s (20 k-points, 17 steps) on 16 vCPUs (AMD EPYC), summing to 76 s.", "r²SCAN+rVV10 single point with band energies, 2 runs (50 atoms, 24 k-points): 10 s (bands at 29 k-points) and 24 s (bands at 102 k-points) on 16 vCPUs (AMD EPYC).", "Together these used 37 vCPU-minutes."]}}